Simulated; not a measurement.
{"title": "Electromigration: the electrons' wind on Cu as it jumps into a vacancy of Cu3Al", "method": "Plane-wave PAW DFT, at 570 eV with a Fermi–Dirac smearing of 0.1 eV and no spin–orbit coupling, in a cell of 128 sites at the cold lattice. r²SCAN relaxed this named jump's ends, from shaken starts, and its path, by a nudged elastic band of five images that also tried three routes to the side, and searched its start and top for lower electronic states. Other routes through the crystal weren't searched here. On a spline through that band, and with no further relaxation, 9 images (half of them by symmetry) gave self-consistent Hamiltonians on 4×4×4 k-points, which the program projected on s, p and d orbitals on 2×2×2. The highest energy is that of a parabola through the top three. The wind is from our own script, and not from that program. It sets each Hamiltonian into the infinite crystal, solves for the scattered waves at the Fermi level (broadened by 0.06 eV) to all orders, fills them as a current would with one relaxation time for all, and sums their work on the atom and its yielding neighbours. Between images it interpolates the Hamiltonians by a cubic, and takes more points of that wherever the force peaks. PBEsol, RPBE and LAK take the same path, scaled to each one's own volume of the crystal, and start from the same spin state. This is a jump in the bulk, whereas atoms in a thin line mostly move along its boundaries and faces. LAK's energies aren't given.", "our tests": "From cells of 64 sites to ones of 108 or 125, r²SCAN's K changed by 1 to 11% for the own atoms of Al, Cu and Mo, by 9 µΩ·cm (over half of a value near zero) for Rh's, and by 40% for Ni in NiAl. From about 100 sites to twice as many, it changed by 7% for that jump and by 4% for one of Al in CuAl2. Twice as many images changed it by 2% or less for Mn in Cu and Nb in Al3Nb, by 3 and 12 µΩ·cm (17% and nearly all, of values near zero) for Ir in IrAl and Rh in RhSi, and by 6 to 48% for Co in Cu, Rh, Ir, W and Co2Si, whose electronic state seems to switch on the way. A band of 11 images changed it by at most 5% in five crooked jumps, and twice the broadening raised Mo's by 11%. On unrelaxed jumps in PBEsol, a rough second route through the program's own linear response gave the force at the top within about 15% in Cu and Al and 35% in Mo. The single relaxation time is untested, and matters most where electrons and holes nearly cancel.", "lab check": "This method missed its lab check. Against 14 firmly measured effective charges times resistivities, nearly all in noble or simple metals, the main method had the wrong sign in 1 (sodium, whose cold cell distorted), and erred by a factor of 1.7 on average, with a wrong sign counted as tenfold. Against 14 less certain ones it had the wrong sign in 4, and the factor was 3.3. In transition metals its sign was wrong in 3 of 4. Most measurements include the direct force, and laboratories differ severalfold. We found none for Ru, Mo, Rh, Ir, W or a compound.", "host": {"formula": "Cu3Al", "structure": "space group Pmmn", "space group": "Pmmn (59)", "a, b and c in r²SCAN, Å": [4.187, 5.14, 4.477]}, "jump": {"sites": "from the Cu site 4e to another", "length, Å": 2.56, "in units of a, b and c": [-0.5, 0.0, -0.33], "its path, in r²SCAN": "With its copies this jump leads only along chains. By itself it then carries matter only that way, so K along the jump needn't be that of the drift."}, "result": {"about": "K is the current's work over the whole jump, divided by the jump's length, the charge e and the current density. It's negative where the atom is pushed along the electrons' flow, towards the anode, and K over the metal's resistivity is the wind's part of this jump's effective charge Z*. The field's direct force isn't in it. An element's measured Z* combines all the jumps that carry it through the crystal, and a solute's also has the flow of vacancies around it.", "the wind's coefficient K, in µΩ·cm, for a current along the jump": {"r²SCAN": -70, "PBEsol": -70, "RPBE": -69, "LAK": -69}, "K with the Fermi level 0.05 eV lower and higher, in r²SCAN": [-69, -71], "direction": "As calculated, with the current along the jump, the wind pushes it along the electrons' flow in each method, and their range is 1% of their mean.", "K for other currents, over the jump's length in their direction, in r²SCAN": {"along a": -96, "along c": -18}, "the size of its mean force at 10 MA/cm², in r²SCAN, eV/µm": 0.07, "the highest energy over the start, with no current, eV": {"r²SCAN": 0.87, "PBEsol": 0.84, "RPBE": 0.7}, "rates": {"about": "The common logarithm of (kT/h) exp(−E/kT), per second, for this jump once the vacancy is there, with the highest energy as E. The prefactor is assumed, so it may be a power of ten or two off. In our tests, larger cells changed such barriers by up to 7%, or by up to about 2.5 powers of ten at 105 °C.", "105 °C": {"r²SCAN": 1.3, "PBEsol": 1.7, "RPBE": 3.6}, "400 °C": {"r²SCAN": 6.6, "PBEsol": 6.9, "RPBE": 7.9}}}, "along the path, in r²SCAN": {"the atom's progress along the jump at each image, Å": [0.0, 0.26, 0.57, 0.93, 1.28, 1.63, 1.99, 2.3, 2.56], "energy at each image, eV": [0.0, 0.12, 0.42, 0.74, 0.87, 0.74, 0.42, 0.12, 0.0], "K in each stretch between images, µΩ·cm": [36, -17, -100, -165, -165, -100, -17, 36], "its nearest atoms in r²SCAN, Å": {"at the start": ["1 Al at 2.54", "1 Al at 2.55", "3 Cu at 2.55", "1 Cu at 2.56", "1 Cu at 2.57", "2 Al at 2.58", "2 Cu at 2.59"], "at the top": ["2 Cu at 2.37", "2 Al at 2.39", "2 Cu at 2.75", "2 Cu at 2.77"]}, "the whole defect's resistivity, µΩ·cm per at.%": {"by our script, with Ziman's formula, along the jump": {"at the start": 3.08, "at the middle image": 7.24}, "at the start, as a mean over directions": {"by that formula": 3.47, "by the program's own solver, in r²SCAN": 3.32}}}, "series": ["The electrons' wind on the host atoms in conductors for wiring"], "structures, in r²SCAN": {"crystal": {"primitive vectors, Å": [[-4.1871, 0.0, 0.0], [0.0, 0.0, -4.4774], [0.0, -5.1395, 0.0]], "atoms, Å": ["Al 0 0 -1.4999", "Al -2.0935 -2.5698 -2.9775", "Cu 0 -2.5698 -1.4883", "Cu -2.0935 0 -2.9892", "Cu 0 -3.8501 -3.7419", "Cu 0 -1.2894 -3.7419", "Cu -2.0935 -3.8592 -0.7356", "Cu -2.0935 -1.2803 -0.7356"], "supercell, in primitive vectors": [[-2, 2, 0], [-2, -2, 0], [2, 0, 2]]}, "the jump's two sites, Å": [[0.0, -3.8501, -3.7419], [-2.0935, -3.8592, -5.213]], "the atom and its nearest at the start, from its first site": ["Cu -0.005 0.004 0.001", "Al -2.094 1.266 0.712", "Cu -0.006 2.551 -0.005", "Cu 2.077 -0.008 -1.468", "Cu -2.094 -1.277 0.709", "Al -0.05 -1.256 -2.217", "Cu -0.006 1.291 -2.21", "Cu -0.011 -2.561 -0.01", "Al 2.099 1.281 0.769", "Al -0.003 -1.292 2.233", "Cu 0 1.279 2.25", "Cu 2.102 -1.292 0.759", "Cu 2.088 -2.566 -1.475", "Cu -2.094 2.578 -1.477", "Cu 2.1 2.573 -1.469", "Cu -2.094 -2.574 -1.482", "Cu -2.094 -0.013 2.984", "Cu 2.097 -0.012 3.012", "Cu -4.183 0.004 0.001", "Cu 4.185 0.004 0", "Al -2.094 1.245 -3.664"], "the atom and its nearest at the top, from its first site": ["Cu -1.047 -0.005 -0.736", "Cu 0.067 1.331 -2.342", "Cu -2.16 -1.34 0.871", "Al -2.16 1.335 0.901", "Al 0.066 -1.344 -2.372", "Cu -0.021 2.449 -0.019", "Cu -2.072 -2.458 -1.452", "Cu -2.079 2.464 -1.441", "Cu -0.015 -2.473 -0.031", "Cu -4.131 0.01 -0.011", "Cu 2.037 -0.019 -1.46", "Al -2.082 1.244 -3.68", "Al -0.012 -1.253 2.209", "Cu -0.005 1.285 2.283", "Cu -2.089 -1.294 -3.754", "Al -4.161 -1.258 -2.238", "Al 2.067 1.249 0.767", "Cu -4.195 1.286 -2.229", "Cu 2.102 -1.295 0.758", "Cu 0.001 -0.001 -4.517", "Cu -2.095 -0.008 3.046"]}, "run_times": ["r²SCAN relaxation of the perfect crystal (8 atoms): 49 s on 8 vCPUs (AMD EPYC).", "r²SCAN relaxations and nudged elastic band in the DFT code (127 atoms): 6,430 s on 16 vCPUs (Intel Xeon 6975P-C).", "r²SCAN single points along a jump, with their models in local orbitals, in the DFT code (127 atoms): 1,498 s on 32 vCPUs (AMD EPYC).", "PBEsol stresses of the perfect crystal, for its volume, in the DFT code (8 atoms): 100 s on 8 vCPUs (AMD EPYC).", "PBEsol single points along a jump, with their models in local orbitals, in the DFT code (127 atoms): 1,185 s on 32 vCPUs (AMD EPYC).", "RPBE stresses of the perfect crystal, for its volume, in the DFT code (8 atoms): 96 s on 8 vCPUs (AMD EPYC).", "RPBE single points along a jump, with their models in local orbitals, in the DFT code (127 atoms): 1,081 s on 32 vCPUs (AMD EPYC).", "LAK stresses of the perfect crystal, for its volume, in the DFT code (8 atoms): 55 s on 8 vCPUs (AMD EPYC).", "LAK single points along a jump, with their models in local orbitals, in the DFT code (127 atoms): 1,373 s on 32 vCPUs (AMD EPYC).", "r²SCAN residual resistivity in the DFT code (127 atoms): 489 s on 16 vCPUs (AMD EPYC 9755)."]}